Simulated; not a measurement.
{"formula": "CrTe2", "space_group": "P-3m1", "property": "relaxed structure and ground state", "method": {"name": "r²SCAN+D4", "program": "dft", "in_general": "The crystal is relaxed with density functional theory in a plane-wave PAW code, using r²SCAN+D4, with spin. That is r²SCAN, a meta-GGA functional, with the D4 correction for dispersion forces. DFT starts from a learned potential's guess (PET-MAD or PET-OMat) where that lies near the starting structure, and from the starting structure too where the guess goes far. A few collinear magnetic orders are tried wherever a moment survives, and the relaxation keeps the starting symmetry unless such an order lowers it. All this is at 0 K, for perfectly ordered crystals, without zero-point energy, spin–orbit coupling or a Hubbard U. D4 adds an attraction between pairs of atoms, whose strength goes by their elements, their numbers of neighbours and their estimated charges, and a term for triples. For many elements the pairs' strength can change abruptly with the number of neighbours, which put steps of up to 40 meV per atom in the energies of their measured crystals as we scaled the cells. Such steps turned up with Be, Na, Mg, K, Ca, Cr, Mn, Fe, Co, Ni, Rb, Sr, Tc, Ru, Pd, In, Sn, Cs, Ba, Eu, Re, Os, Tl and Pb, though seldom with some of them. Smaller ones, of up to about 7 meV per atom, also turned up with some of the other elements, most often Mo and W.", "caveats": ["In our tests, without D4, r²SCAN made most magnetic metals' net moments too large, a few by over half. A weak moment can be several times too large, and even a large one may not be real.", "The ground state's runs didn't search the filling of the open d or f shell, so a state of lower energy, perhaps with a gap, may have been missed."]}, "notes": ["In our tests, without D4, r²SCAN made most magnetic metals' net moments too large, a few by over half. A weak moment can be several times too large, and even a large one may not be real.", "The dispersion term of r²SCAN+D4 can change abruptly with an atom's number of neighbours. As we scaled measured crystals' cells, this put steps of up to 41 meV per atom in the energies of some with Cr. We didn't check this crystal or its elements' references for such a step. One could make its cell and energy wrong."], "caution": "Some of these results are doubtful; see the notes after them.", "structure": {"cell": {"a": 3.84, "c": 6.127}, "sites": [["Cr", "1a", 0, 0, 0], ["Te", "2d", "1/3", "2/3", 0.2509]], "relaxed_in": "r²SCAN+D4", "starting_structure": "a calculated one from the Materials Project", "before_relaxation": {"space_group": "P-3m1", "cell": {"a": 3.863, "c": 6.2}, "sites": [["Cr", "1a", 0, 0, 0], ["Te", "2d", "1/3", "2/3", 0.2479]]}}, "values": {"volume_Å3_per_atom": 26.07, "density_g_per_cm3": 6.52, "formation_energy_eV_per_atom": -0.386, "band_gap_eV": 0.0, "magnetic_order": "ferromagnetic", "net_spin_moment_μB_per_formula_unit": 2.56, "largest_atomic_spin_moment_μB": 2.96}, "notes_on_the_results": {"notes": ["Relaxed CrTe₂: space group P-3m1, 3 atoms in the primitive cell, 26.07 Å³ per atom, 6.52 g/cm³", "Neighbours: Cr has 6 Te at 2.70 Å [CrTe₆ octahedron]. Te has 3 Cr at 2.70 Å. The shortest Cr–Cr distance is 3.84 Å.", "The strongest bonds, judged by their lengths, form layers, and the shortest contact between those is Te–Te at 3.77 Å.", "Formation energy: −0.386 eV per atom, from antiferromagnetic bcc Cr (space group Im-3m) and trigonal Te (space group P3_121).", "Magnetism: undecided, since the lowest states are too close to rank with confidence. One has opposed spins and no net moment, and the results here are for another, which is ferromagnetic, with a net moment of 2.56 μB per formula unit (μ₀M = 0.381 T). The moments within atomic spheres, whose radii are about 0.4 of each atom's shortest bond and so grow with it, are Cr 2.96, Te −0.19 μB.", "This is the lowest state found from eight collinear starts. On the structure relaxed from parallel spins, rougher runs with fewer k-points give the states these energies in meV per Cr, by the share of Cr–Cr pairs that are opposed: parallel, 0; none at 3.84 Å, all at 6.13 Å and none at 6.65 Å, +1.2; 1/3 at 3.84 Å, none at 6.13 Å and 2/3 at 6.65 Å, +55; 2/3 at 3.84 Å, none at 6.13 Å and 1/3 at 6.65 Å, +92. With each relaxed and with the full k-points, the best other state lies 2.2 meV per Cr higher. The list leaves out further states, from +94 up.", "Band gap (r²SCAN+D4): none, so it is a metal. The density of states at the Fermi level, averaged over about 0.1 eV, is 0.43 per eV per atom. Its spin polarisation is 29%, in favour of the majority spin."]}, "run_times": {"this_calculation": ["r²SCAN+D4 single point, 7 runs: from 4 s (3 atoms, 144 k-points, spin-polarised) to 10 s (6 atoms, 288 k-points, spin-polarised, light settings) on 4 vCPUs (AMD EPYC), summing to 47 s.", "r²SCAN+D4 single point, 3 runs (12 atoms, 144 k-points, spin-polarised, light settings): 7 to 32 s each on 16 vCPUs, summing to 47 s.", "r²SCAN+D4 relaxation (3 atoms, 576 k-points, spin-polarised, 6 steps): 14 s on 4 vCPUs (AMD EPYC).", "r²SCAN+D4 relaxation, 4 runs (spin-polarised): from 12 s (3 atoms, 3,468 k-points, 4 steps) to 20 s (6 atoms, 1,734 k-points, 6 steps) on 16 vCPUs (AMD EPYC), summing to 62 s.", "r²SCAN+D4 single point with band energies (3 atoms, 3,468 k-points, bands at 349 k-points, spin-polarised): 8 s on 16 vCPUs (AMD EPYC).", "Together these used 35 vCPU-minutes."]}}